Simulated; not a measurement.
{"series": "Core levels after adsorption of N on TiN(111)", "what_changes": "how the surface is ended", "about": "These values are gathered from the members' own records, and the series may have further members that aren't given here. A pair of members is compared in the methods that have both. The methods disagree on it if two put it in opposite orders, each by more than any stated margin, and it's otherwise too close to tell if one is within that margin. Signs are counted likewise. A percentage is null where the mean size is within the margin. Agreement between methods doesn't show that they're right.", "quantities": [{"quantity": "N 1s binding energy from the Fermi level, in eV", "methods_and_checks": ["Plane-wave PAW DFT in VASP 6.6.1, as the difference of total energies with and without a core hole, corrected on a surface for the hole's periodic images. Each functional takes the same structure, which r²SCAN+rVV10 in our DFT code relaxed, mostly from a learned potential's proposal. Each element's binding energies are tied to one measured line, so the functionals' agreement on their size shows little, and it's their changes between members that test them. The runs have a frozen core, and on our test molecules r²SCAN's 2p shifts of Al, Si, P and S were on average 6 to 7% larger than all-electron PySCF's, by up to 0.6 eV, and some metals' were off by as large a share or more. A small shift whose initial- and final-state parts nearly cancel can be off by a larger one. A member with unlike atoms of an element gives the sort that its note names. Unless the quantity names an element, that atom can be of another element from one member to the next, as the one that binds comes first. Outside metals each face has its own zero, its vacuum level, so a change of binding energy between faces includes that of their potentials, and spectra wouldn't show it as it stands. Members can differ in their site and coverage, and their own records have the known errors."], "members": [{"member": "TiN(111), with a full layer of NH in the places of the next N", "note": "1s of N, bonded to N and 3 Ti of the surface; its sort is unchecked against measurements", "r²SCAN": 397.47, "RPBE": 397.45, "PBEsol": 397.66}, {"member": "TiN(111), with a full layer of O in the places of the next N, and H on one O in three", "note": "1s of N, bonded to 3 Ti of the surface; its sort is unchecked against measurements", "r²SCAN": 396.0, "RPBE": 395.97, "PBEsol": 396.18}], "agreement": {"margin": 0.1, "all methods": {"on_each_member's_sign": {"agree": 2, "disagree": 0}, "on_each_pair's_order": {"agree": 1, "disagree": 0}}, "RPBE against r²SCAN": {"on_each_member's_sign": {"agree": 2, "disagree": 0}, "on_each_pair's_order": {"agree": 1, "disagree": 0}, "mean_difference": -0.025, "mean_absolute_difference_as_percent_of_the_mean_size": 0.0, "mean_absolute_difference_in_changes_between_members_as_percent_of_their_mean_size": 0.7}, "PBEsol against r²SCAN": {"on_each_member's_sign": {"agree": 2, "disagree": 0}, "on_each_pair's_order": {"agree": 1, "disagree": 0}, "mean_difference": 0.185, "mean_absolute_difference_as_percent_of_the_mean_size": 0.0, "mean_absolute_difference_in_changes_between_members_as_percent_of_their_mean_size": 0.7}}}, {"quantity": "shift from the substrate's own line, of a surface atom that the species has changed, in eV", "methods_and_checks": ["Plane-wave PAW DFT in VASP 6.6.1, as the difference of total energies with and without a core hole, corrected on a surface for the hole's periodic images. Each functional takes the same structure, which r²SCAN+rVV10 in our DFT code relaxed, mostly from a learned potential's proposal. Each element's binding energies are tied to one measured line, so the functionals' agreement on their size shows little, and it's their changes between members that test them. The runs have a frozen core, and on our test molecules r²SCAN's 2p shifts of Al, Si, P and S were on average 6 to 7% larger than all-electron PySCF's, by up to 0.6 eV, and some metals' were off by as large a share or more. A small shift whose initial- and final-state parts nearly cancel can be off by a larger one. A member with unlike atoms of an element gives the sort that its note names. Unless the quantity names an element, that atom can be of another element from one member to the next, as the one that binds comes first. Outside metals each face has its own zero, its vacuum level, so a change of binding energy between faces includes that of their potentials, and spectra wouldn't show it as it stands. Members can differ in their site and coverage, and their own records have the known errors."], "members": [{"member": "TiN(111), with a full layer of NH in the places of the next N", "note": "2p3/2 of surface Ti bonded to 5 N, and to N of the species; its sort is unchecked against measurements", "r²SCAN": 0.04, "RPBE": -0.03, "PBEsol": -0.07}, {"member": "TiN(111), with a full layer of O in the places of the next N, and H on one O in three", "note": "2p3/2 of surface Ti bonded to 3 O, and to N of the species; its sort is unchecked against measurements", "r²SCAN": 1.12, "RPBE": 0.97, "PBEsol": 0.91}], "agreement": {"margin": 0.1, "all methods": {"on_each_member's_sign": {"agree": 1, "disagree": 0, "too_close_to_tell": 1}, "on_each_pair's_order": {"agree": 1, "disagree": 0}}, "RPBE against r²SCAN": {"on_each_member's_sign": {"agree": 1, "disagree": 0, "too_close_to_tell": 1}, "on_each_pair's_order": {"agree": 1, "disagree": 0}, "mean_difference": -0.11, "mean_absolute_difference_as_percent_of_the_mean_size": 19.0, "mean_absolute_difference_in_changes_between_members_as_percent_of_their_mean_size": 7.4}, "PBEsol against r²SCAN": {"on_each_member's_sign": {"agree": 1, "disagree": 0, "too_close_to_tell": 1}, "on_each_pair's_order": {"agree": 1, "disagree": 0}, "mean_difference": -0.16, "mean_absolute_difference_as_percent_of_the_mean_size": 27.6, "mean_absolute_difference_in_changes_between_members_as_percent_of_their_mean_size": 9.3}}}]}